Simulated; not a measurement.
{"formula": "K3IBr2", "space_group": "P-3m1", "property": "orbital make-up of the electronic states", "method": {"name": "r²SCAN+rVV10, with Löwdin's projections of the states", "program": "our DFT code", "known_error": "In our tests on 61 crystals, our DFT code and VASP agreed within 0.05 eV on a centre and 1 point on a share nine times in ten, but another choice of orbitals often changes a share by 10 to 60% of itself, and typically moves a centre by 0.1 eV, or by 0.3 for an early metal's d and 0.7 for a metal's p."}, "notes": ["Our DFT code projects the states on free atoms' orbitals, made orthogonal by Löwdin's method, and our own script averages over energy, so counts and shares are approximate.", "A shell's centre is the mean energy of the middle 80% of its filled states, over all its element's atoms, and its marks are the means around their 10% and 90% points. Its count includes its share of the bonds, so a formally empty shell has one too.", "Energies are from the valence-band top, and states are counted down to −17 eV. A shell may have gaps between its marks, so its centre is a mean and needn't be a level. Weight in a distant band can pull a mark far out, and the centre too.", "The shares of the highest filled and the lowest empty state are means over any states that are degenerate with them. Those within 0.3 eV can differ, since a flatter band nearby can outweigh that state.", "These states are calculated without spin–orbit coupling, which would split Br 4p and I 5p.", "The remaining notes are on the crystal's structure and ground state.", "The gap of a halide in r²SCAN+rVV10 is typically 25 to 35% too narrow, by our tests.", "With spin–orbit coupling a gap in r²SCAN+rVV10 is usually too narrow, so it needn't be nearer the real one than the gap without."], "caution": "Some of these results are doubtful; see the notes after them.", "values": {"filled_shells": {"K 3p": {"electrons_per_atom": 6.0, "centre_eV": -12.24, "lower_mark_eV": -12.3, "upper_mark_eV": -12.1}, "I 5p": {"electrons_per_atom": 5.7, "centre_eV": -0.58, "lower_mark_eV": -1.2, "upper_mark_eV": -0.2}, "Br 4p": {"electrons_per_atom": 5.8, "centre_eV": -1.28, "lower_mark_eV": -1.7, "upper_mark_eV": -1.0}}, "shares_within_0.3_eV_of_the_valence_band_top_percent": {"I 5p": 98, "Br 4p": 1, "the rest": 1}, "shares_within_0.3_eV_of_the_conduction_band_bottom_percent": {"Br 4p": 1, "I 5p": 1, "the rest": 98}, "shares_of_the_highest_filled_state_percent": {"I 5p": 97, "Br 4p": 2, "the rest": 1}, "shares_of_the_lowest_empty_state_percent": {"the rest": 100}}, "structure": {"cell": {"a": 4.732, "c": 11.6}, "sites": [["K", "1a", 0, 0, 0], ["K", "2d", "1/3", "2/3", 0.3168], ["I", "1b", 0, 0, 0.5], ["Br", "2d", "1/3", "2/3", 0.8417]], "relaxed_in": "r²SCAN+rVV10", "starting_structure": "a calculated one from the Open Quantum Materials Database"}, "ground_state": {"method": "r²SCAN+rVV10", "program": "our DFT code", "energy_above_hull_meV_per_atom": 5, "magnetic_order": "none"}, "notes_on_the_results": {"notes": ["The highest energy at which K 3p holds most of the states is −12.01 eV, and the next band begins 1.30 eV above that.", "The rest of the states lies in shells that aren't named, such as most elements' outer s, or in no orbital, as between the atoms. At the conduction-band bottom it is so large that the named shells are a poor description. Most metals' empty p shells aren't projected on, so their neighbours' counts and shares take in part of that weight."]}, "run_times": {"this_property": ["Our DFT code, r²SCAN+rVV10 single point with density of states (6 atoms, 108 k-points, 980-point k-mesh for the density of states): 10 s on 16 vCPUs (Intel Xeon)."]}}